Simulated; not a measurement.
{"formula": "Hf2Rh3Ir3", "space_group": "Pmmm", "property": "relaxed structure and formation energy", "method": {"name": "r²SCAN", "program": "dft", "known_error": "On alloys and other crystals with few anions or none in our tests, it missed measured formation enthalpies by 0.05 eV per atom and volumes by 1.5% on average. Its competing phases and elements may have used any of our builds. Put on one zero, their energies agreed within 0.13 meV per atom in nine of ten, but about one magnetic run in fifty ended in another state."}, "notes": ["A learned potential took the relaxation's first steps, and DFT finished it. No distortion of lower symmetry was looked for, except any that an order of spins or orbitals brings, so the crystal may be unstable against one.", "The values with spin–orbit coupling rest on a further run, with no atom moved. All the others leave it out.", "The hull is built from a list of measured and predicted phases of these elements, in the same method. Most of those were relaxed by a learned potential and then loosely by DFT, which in a few left the potential's cell as it was.", "In our tests the cohesive energies of 22 transition metals missed by 0.4 eV per atom on average, and a compound carries its elements' errors in proportion.", "The states at the Fermi level are averaged over about 0.1 eV.", "A label such as Rh1 counts that element's sites, in the structure's order.", "The formation energy is relative to hcp Hf, fcc Rh and fcc Ir.", "Our list of phases has no other structure of this formula, so none was compared."], "values": {"formation_energy_eV_per_atom": -0.816, "energy_above_hull_meV_per_atom": 1, "cohesive_energy_eV_per_atom": 7.12, "band_gap_eV": 0.0, "states_at_fermi_level_per_eV_per_atom": 0.72, "unenhanced_sommerfeld_coefficient_mJ_per_K2_per_mol_of_atoms": 1.69, "density_g_per_cm3": 17.01, "volume_Å3_per_atom": 15.16, "magnetic_order": "none", "formation_energy_with_spin_orbit_eV_per_atom": -0.817, "band_gap_with_spin_orbit_eV": 0.0, "states_at_fermi_level_with_spin_orbit_per_eV_per_atom": 0.71, "dimensions_of_bonding": 3, "is_polar": false, "nearest_neighbours_Å": {"Hf–Rh": 2.77, "Ir–Ir": 2.77, "Rh–Ir": 2.78}, "neighbours": {"Hf": "6 Rh (2 at 2.77 and 4 at 2.78 Å) and 6 Ir at 2.78 Å [cuboctahedron]", "Rh1": "4 Hf at 2.77 Å, 4 Rh at 2.78 Å and 4 Ir at 2.78 Å [cuboctahedron]", "Rh2": "4 Hf at 2.78 Å and 8 Ir at 2.78 Å [cuboctahedron]", "Rh3": "4 Ir at 2.78 Å, 4 Hf at 2.78 Å and 4 Rh at 2.78 Å [cuboctahedron]", "Ir1": "4 Ir at 2.77 Å, 4 Rh at 2.78 Å and 4 Hf at 2.78 Å [cuboctahedron]", "Ir2": "2 Ir at 2.77 Å, 6 Rh at 2.78 Å and 4 Hf at 2.78 Å [cuboctahedron]"}, "shortest_distances_of_other_pairs_Å": {"Hf–Hf": 3.91}, "lowest_mixture_of_other_formulas": [{"formula": "HfRhIr2", "space_group": "P4/mmm", "share_of_atoms": 0.667, "formation_energy_eV_per_atom": -0.829, "structure_is_from": "Alexandria"}, {"formula": "Hf2Rh5Ir", "space_group": "Pbam", "share_of_atoms": 0.333, "formation_energy_eV_per_atom": -0.793, "structure_is_by_analogy": true}], "energy_above_that_mixture_meV_per_atom": 1}, "structure": {"cell": {"a": 3.923, "b": 3.941, "c": 7.847}, "sites": [["Hf", "2q", 0, 0, 0.2494], ["Rh", "1b", 0.5, 0, 0], ["Rh", "1d", 0.5, 0, 0.5], ["Rh", "1e", 0, 0.5, 0], ["Ir", "1g", 0, 0.5, 0.5], ["Ir", "2t", 0.5, 0.5, 0.2505]], "relaxed_in": "r²SCAN", "before_relaxation": {"source": "a calculated one from the Alexandria database", "space_group": "Pmmm", "cell": {"a": 3.954, "b": 3.967, "c": 7.9}, "sites": [["Hf", "2q", 0, 0, 0.2495], ["Rh", "1b", 0.5, 0, 0], ["Rh", "1d", 0.5, 0, 0.5], ["Rh", "1e", 0, 0.5, 0], ["Ir", "1g", 0, 0.5, 0.5], ["Ir", "2t", 0.5, 0.5, 0.2505]]}}, "notes_on_the_results": {"notes": ["The relaxed crystal is itself among the listed phases, one from Alexandria.", "No lower state came from starting with parallel or opposed spins."]}, "run_times": {"relaxation_and_ground_state": ["The learned potential PET-MAD, first guess at the structure, which DFT may not use (8 atoms): 15 s on 4 vCPUs (AMD EPYC).", "r²SCAN single point, 20 runs (8 atoms): from 12 s (64 k-points, spin-polarised) to 43 s (294 k-points, spin-polarised, light settings) on 4 vCPUs, summing to 7.2 min.", "r²SCAN single point, 4 runs (16 atoms, spin-polarised, light settings): from 14 s to 18 s (both of those: 160 k-points) on 16 vCPUs (AMD EPYC), summing to 65 s.", "r²SCAN relaxation (8 atoms, 294 k-points, 5 steps): 9 s on 16 vCPUs (AMD EPYC).", "r²SCAN single point with band energies (8 atoms, 392 k-points, bands at 324 k-points): 10 s on 16 vCPUs (AMD EPYC).", "r²SCAN single point with density of states (8 atoms, 144 k-points, 1,152-point k-mesh for the density of states): 24 s on 4 vCPUs (AMD EPYC).", "r²SCAN+SOC single point with density of states (8 atoms, 144 k-points, 1,152-point k-mesh for the density of states): 25 s on 16 vCPUs (AMD EPYC).", "Together these used 60 vCPU-minutes."]}}